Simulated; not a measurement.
{"formula": "RbCuTiSe2S", "space_group": "Cmcm", "property": "electric field gradients and quadrupole couplings", "method": {"name": "r²SCAN", "program": "dft", "known_error": "In our tests on 74 crystals, 83 quadrupole couplings of various elements lay typically 10% from the measured ones, and within 25% four times in five, though small ones can be far off."}, "notes": ["The gradients are for atoms at rest. Vzz is the tensor's principal value of largest size. A coupling is the size of eQVzz/h, for the isotope's tabulated quadrupole moment Q (Stone, IAEA, INDC(NDS)-0833, 2021).", "The remaining notes are on the crystal's structure and ground state.", "r²SCAN puts Cu's and Ag's filled d levels too high, so such a compound's gap is typically 0.6 to 1.1 eV too narrow, and can close."], "caution": "Some of these results are doubtful; see the notes after them.", "values": {"sites": {"Rb": {"Vzz_1e21_V_per_m2": 5.05, "asymmetry": 0.4, "isotope": "87Rb", "quadrupole_coupling_size_MHz": 16.3, "highest_NQR_line_MHz": 8.36}, "Cu": {"Vzz_1e21_V_per_m2": -1.96, "asymmetry": 0.68, "Vzz_axis": "along a", "isotope": "63Cu", "quadrupole_coupling_size_MHz": 10.4, "highest_NQR_line_MHz": 5.61}, "Ti": {"Vzz_1e21_V_per_m2": -1.58, "asymmetry": 0.89, "isotope": "49Ti", "quadrupole_coupling_size_MHz": 9.44, "highest_NQR_line_MHz": 1.85}, "Se": {"Vzz_1e21_V_per_m2": -3.96, "asymmetry": 0.24}, "S": {"Vzz_1e21_V_per_m2": -3.32, "asymmetry": 0.16, "isotope": "33S", "quadrupole_coupling_size_MHz": 5.57, "highest_NQR_line_MHz": 2.79}}}, "structure": {"cell": {"a": 3.721, "b": 15.138, "c": 9.705}, "sites": [["Rb", "4c", 0, 0.2603, 0.25], ["Cu", "4c", 0, 0.5328, 0.25], ["Ti", "4a", 0, 0, 0], ["Se", "8f", 0, 0.3836, 0.5442], ["S", "4c", 0, 0.9467, 0.25]], "relaxed_in": "r²SCAN", "starting_structure": "a calculated one from the Open Quantum Materials Database"}, "ground_state": {"method": "r²SCAN", "program": "dft", "energy_above_hull_meV_per_atom": 36, "magnetic_order": "none"}, "notes_on_the_results": {"notes": ["By Löwdin's projections, Cu's d orbitals hold 9.70 electrons, and dxy + dx²−y² − (dxz + dyz)/2 − dz² is −0.03, with z along the axis of Vzz. These counts move charge from anions to cations, so they compare only between sites with like neighbours, and to about 0.03 electron. A positive imbalance makes Vzz more positive, but uneven p orbitals, which aren't counted, often outweigh it.", "At Rb, Ti, Se and S, a coarser mesh of k-points may change the gradient by up to a quarter, or by 0.04 × 10²¹ V/m² where it is small.", "Where the asymmetry is near 1, Vzz's sign and axis say little."]}, "run_times": {"this_property": ["r²SCAN single point with electric field gradients, 2 runs (12 atoms): 22 s (432 k-points) and 32 s (864 k-points) on 16 vCPUs (Intel Xeon).", "r²SCAN single point (12 atoms, 432 k-points): 29 s on 16 vCPUs (Intel Xeon).", "Together these used 22 vCPU-minutes."]}}